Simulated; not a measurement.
{"formula": "Ca3CuSn3", "space_group": "C2/m", "property": "Bader charges", "method": {"name": "r²SCAN, with Bader's analysis of the density", "program": "our DFT code", "known_error": "In our tests on over 100 crystals, our DFT code's and VASP's mean charges of an element differed by 0.01 e in the median, and by about 0.3 e at most, in perchlorates, where our DFT code's match a calculation with all the electrons."}, "notes": ["Sites are numbered by element in the order of the structure's list, and are given only where an element's atoms differ by 0.05 e or more.", "A Bader charge is not an oxidation state: in a salt it's usually smaller, and in an alloy it also counts how the atoms share the space.", "Our own script averages the atoms' charges, and gives any maximum of the density on a bond between two like atoms of a non-metal or metalloid to those atoms.", "Electrons between the atoms, as in an electride, count as an atom's unless the density has a maximum there.", "The values leave out spin–orbit coupling."], "structure": {"cell": {"a": 11.226, "b": 4.65, "c": 15.263, "beta": 109.96}, "sites": [["Ca", "4i", 0.0387, 0, 0.3875], ["Ca", "4i", 0.0943, 0, 0.9176], ["Ca", "4i", 0.2439, 0, 0.2341], ["Cu", "4i", 0.2552, 0, 0.6034], ["Sn", "4i", 0.3594, 0, 0.4568], ["Sn", "4i", 0.3816, 0, 0.9227], ["Sn", "4i", 0.4609, 0, 0.7588]], "relaxed_in": "r²SCAN", "starting_structure": "a calculated one from the Alexandria database"}, "values": {"mean_charges_e": {"Ca": 1.37, "Cu": -0.53, "Sn": -1.19}, "charges_of_unlike_sites_e": {"Sn1": -0.79, "Sn2": -1.34, "Sn3": -1.44}, "mean_basin_volumes_Å3": {"Ca": 15.5, "Cu": 21.4, "Sn": 39.7}}, "ground_state": {"method": "r²SCAN", "program": "our DFT code", "energy_above_hull_meV_per_atom": 0, "magnetic_order": "none"}, "run_times": {"this_property": ["Our DFT code, r²SCAN single point with Bader charges (14 atoms, 288 k-points): 24 s on 16 vCPUs (AMD EPYC)."]}}